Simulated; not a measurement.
{"formula": "Zr6AlSn2", "space_group": "P-62m", "property": "Bader charges", "method": {"name": "r²SCAN, with Bader's analysis of the density", "program": "our DFT code", "known_error": "In our tests on over 100 crystals, our DFT code's and VASP's mean charges of an element differed by 0.01 e in the median, and by about 0.3 e at most, in perchlorates, where our DFT code's match a calculation with all the electrons."}, "notes": ["Sites are numbered by element in the order of the structure's list, and are given only where an element's atoms differ by 0.05 e or more.", "A Bader charge is not an oxidation state: in a salt it's usually smaller, and in an alloy it also counts how the atoms share the space.", "Our own script averages the atoms' charges, and gives any maximum of the density on a bond between two like atoms of a non-metal or metalloid to those atoms.", "Electrons between the atoms, as in an electride, count as an atom's unless the density has a maximum there.", "The values leave out spin–orbit coupling."], "values": {"mean_charges_e": {"Zr": 0.93, "Al": -1.86, "Sn": -1.85}, "charges_of_unlike_sites_e": {"Zr1": 1.0, "Zr2": 0.85}, "mean_basin_volumes_Å3": {"Zr": 19.1, "Al": 24.7, "Sn": 31.8}}, "structure": {"cell": {"a": 7.76, "c": 3.886}, "sites": [["Zr", "3f", 0.3978, 0, 0], ["Zr", "3g", 0.7513, 0, 0.5], ["Al", "1a", 0, 0, 0], ["Sn", "2d", "1/3", "2/3", 0.5]], "relaxed_in": "r²SCAN", "starting_structure": "a calculated one from the Alexandria database"}, "ground_state": {"method": "r²SCAN", "program": "our DFT code", "energy_above_hull_meV_per_atom": 30, "magnetic_order": "none"}, "run_times": {"this_property": ["Our DFT code, r²SCAN single point with Bader charges (9 atoms, 637 k-points): 40 s on 4 vCPUs (AMD EPYC)."]}}